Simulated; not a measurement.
{"formula": "KAgO", "space_group": "I4/mmm", "property": "point defect", "of": {"defect": "K vacancy"}, "method": {"name": "HSE06 supercell at one k-point, with the atoms held where r²SCAN left them after a search in PBEsol, and corrected for its size", "program": "VASP 6.6.1, with our DFT code for the band gap and the permittivities, and pydefect 0.10.1 for the correction", "known_error": "This sort of defect wasn't checked systematically, but donors' levels deeper than 0.1 eV were 0.3 eV from measured ones on average, and anion vacancies' 0.5 eV; it binds localised holes less deeply than our study in r²SCAN, by up to 2 eV in the widest gaps."}, "notes": ["Charges from +1 to −1 were calculated, in a supercell of 48 atoms whose images lie 10.9 Å apart. There, at one mean-value k-point, away from Γ, VASP relaxed eight defect structures with PBEsol, and then, with r²SCAN, the best at each charge that the defect held. A relaxation stops, often at its first step in the second functional, once it is predicted to gain under 4 meV more in the first or 8 meV in the second, and that gain is counted. One that runs out of steps may have up to 50 meV left. The size correction (after Kumagai and Oba) uses a static permittivity of 5.0 to 6.3 by axis.", "The remaining notes are on the crystal's structure and ground state.", "r²SCAN puts Cu's and Ag's filled d levels too high, so such a compound's gap is typically 0.8 to 1.5 eV too narrow, and can close."], "caution": "Some of these results are doubtful; see the notes after them.", "values": {"host_band_gap_eV": 2.94, "stable_charges": [0, -1], "further_charges_may_be_stable": true, "transition_levels": [{"charges": "0/-1", "above_valence_band_eV": null, "below_conduction_band_eV": null}]}, "structure": {"cell": {"a": 9.837, "c": 5.447}, "sites": [["K", "8i", 0.3213, 0, 0], ["Ag", "8h", 0.3513, 0.3513, 0], ["O", "8j", 0.2049, 0.5, 0]], "relaxed_in": "r²SCAN", "starting_structure": "a measured one from the Crystallography Open Database"}, "ground_state": {"method": "r²SCAN", "program": "our DFT code", "energy_above_hull_meV_per_atom": 0, "magnetic_order": "none"}, "notes_on_the_results": {"notes": ["VASP then ran HSE06 on two of the defect's structures and on the perfect cell, with the atoms held. Those are the states that were stable in r²SCAN or might become so, and the hybrid hasn't tested any other charge. The valence-band top is the perfect cell's highest level, moved by r²SCAN's step from its k-point to the true top, and the gap of 2.9 eV is HSE06's by our DFT code.", "As the Fermi level rises through the gap, the defect's charge goes from 0 to −1. (0/−1) isn't settled: at a charge of 0, the study in r²SCAN, with self-interaction taken out, traps its hole, and the hybrid binds it less than that study does, and by under 0.6 eV if at all, on a structure from that study. It isn't known whether the defect can turn positive.", "Counting from the valence-band top, the study from r²SCAN's energies, in the same gap, has (0/−1) at 0.84 eV. That study's energy at a charge of 0 isn't plain r²SCAN's, whose self-interaction tends to spread a carrier. The trapped hole's energy is taken from its orbital, as calculated in the same structure without that carrier.", "At a charge of −1, its 4 nearest O (at first 2.67 to 2.74 Å away) move about 0.15 Å outwards.", "With self-interaction taken out, the study in r²SCAN traps a hole 0.84 eV from the valence-band top, at a charge of 0. Methods can differ by half an eV or more on such a carrier, even on one structure.", "These further numbers aren't settled. A state at a charge of 0 isn't counted, since a carrier is bound less than in r²SCAN with its self-interaction taken out. If it is counted, then by HSE06's own states, at 0 and −1, (0/−1) lies 0.51 eV above the valence-band top.", "No starting structure put a second hole into the first one's distortion, so a state with two may lie lower than any here, which would deepen its level or add one.", "HSE06 often makes so wide a gap too narrow, by a few tenths of an eV or, in the widest, by over 2 eV, so levels may lie further from one edge or both than is given, and one just inside the true gap may be missed."]}, "run_times": {"this_property": ["Our DFT code, r²SCAN single point (12 atoms, 45 k-points): 5 s on 4 vCPUs (Intel Xeon).", "Our DFT code, HSE06 single point with band energies (12 atoms, 45 k-points, bands at 2 k-points): 47 s on 16 vCPUs (Intel Xeon).", "Our DFT code, r²SCAN single point with band energies (12 atoms, 81 k-points, bands at 4 k-points): 7 s on 4 vCPUs (Intel Xeon).", "Our DFT code, r²SCAN DFPT Γ-point phonons, permittivity and Born charges with their ground state (12 atoms, 81 k-points, further k-points of its own for the field's response): 36 s on 16 vCPUs (AMD EPYC).", "pydefect, finite-size charge corrections, 13 runs: 2 to 3 s each on 4 vCPUs, summing to 31 s.", "Its runs, timed or not, include those on the perfect crystal, and the semilocal search for the defect's structures."]}}